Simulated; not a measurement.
{"step": "CH2CH2I* → CH2ICH* + H*", "face": "Mo(110)", "about": "Part of a network of reactions for the thermal atomic layer deposition of Mo on itself. The slab was cut from the crystal at rev-vdW-DF2's lattice (a = 3.149 Å), and is 6.7 Å thick, with its lowest 50% of atoms held. In rev-vdW-DF2's tests of this slab with Cl, CO and an adatom, a finer k-mesh than the energies' moved an energy of adsorption by up to 0.03 eV (1.5%), a wider cell (where the site was the same) by 0.02 eV (0.8%), and more held layers by 0.02 eV (0.9%), where the percentages are of those energies' mean size. ", "method": "Plane-wave PAW DFT in our DFT code. rev-vdW-DF2 made the structures and vibrations, from starts that learned potentials proposed, and r²SCAN+rVV10, optB88-vdW and RPBE are single points on those structures. optB88-vdW is close kin to rev-vdW-DF2, so their agreement shows little, and RPBE has no dispersion, so it binds large fragments too weakly. A star marks what is adsorbed. Each fragment is alone in its cell on a clean face, where a film that grows is crowded and rough. Energies are electronic, with no zero-point energy unless they say so. The slab is Mo64, with its lowest 32 atoms held, in a cell of 1.12 nm² by 25 Å, with a dipole correction. Its k-mesh is 2×2 shifted for structures and 3×3 for energies, which are extrapolated from a Gaussian smearing of 0.2 eV. Each energy had a search for lower electronic states. rev-vdW-DF2's also tested for a magnet, and the other methods have spin only where it found one. Wavenumbers are with the slab held still, so by the reduced mass the stretch of a bond to one of its atoms is too low, by up to about half where that atom is much the lighter. Reactants and products are each at their lowest found, and apart, from runs that aren't among those timed here. Atoms count as bonded within 1.22 times the sum of their covalent radii plus 0.1 Å, and hollows of different stacking aren't told apart.", "search": "The learned potential PET-MAD began 18 scans and 40 guesses with the bonds half made, and refined the lowest, which it also tried at 24 other places. Another learned potential climbed from 32 copies of the lowest tops. DFT tried 3 of the lowest paths, and a lower one may exist. Moves between sites and conformers are taken to be faster than the step. One calculator jumped between all these structures, which is the likely cause of any warning on its trajectory's energy.", "known_errors": ["Against 15 barriers of small molecules on Ru, Rh, Ir and NiAl, derived from measurements (three are those of functionals that match molecular beams, one of them RPBE), the mean absolute error was 0.41 eV (46% of the mean size) in rev-vdW-DF2, 0.50 (55%) in r²SCAN+rVV10, 0.35 (39%) in optB88-vdW and 0.16 (18%) in RPBE. On average rev-vdW-DF2 put the 7 from the gas 0.56 eV (77%) too low, the 5 splittings on the surface 0.29 eV (31%) too low and the 3 recombinations 0.28 eV (22%) too high. In rev-vdW-DF2, 29 differences between them of over 0.2 eV (0.87 on average) were 58% off, and 86% had the right sign. So rev-vdW-DF2 missed our pass mark (0.2 eV and 25%, with differences under 50% off and 85% right in sign). RPBE met it. Trends between faces are barely tested. No measured case had a halogen, a precursor or a large ligand, or was on Mo or a silicide.", "A random 162 steps were searched again on PET-MAD alone, about three times as hard and from another seed. In rev-vdW-DF2 its top was over 0.1 eV lower (about 14% of a typical barrier) in 24, and that much higher in 11. Only 10 of the lower ones were converged saddles that lead to the products, and those were at most 0.5 eV lower.", "As a test of the program alone, VASP made r²SCAN+rVV10 single points on the same structures for 1099 steps of smaller fragments without spin. Its barriers differed from our DFT code's by a mean 0.004 eV (0.6% of their mean size), and by at most 0.03."], "outcome": "The top is a saddle that was converged on DFT's forces, with a negative curvature along its mode. DFT relaxations from its two sides gave the structures before and after it. Those could stop at 0.05 eV/Å, so either may be a shelf and no true minimum.", "top_above_the_reactants_eV": {"rev-vdW-DF2": 0.49, "r²SCAN+rVV10": 0.51, "optB88-vdW": 0.53, "RPBE": 0.56, "range": "0.07 eV, 13% of their mean size (0.04 eV without RPBE)"}, "rates": {"about": "By transition-state theory, at kT/h over the highest in free energy of the top and the two sides, with no tunnelling, diffusion or count of equivalent paths. Where two fragments meet, a constant is per site, and is to be multiplied by both coverages. The adsorbate's atoms vibrate harmonically on a rigid slab, with imaginary modes and those under 50 cm⁻¹ raised to that, which understates the entropy of what is loosely bound.", "°C": [200, 300, 400], "forward": {"rev-vdW-DF2_zero_point_change_to_the_top_eV": -0.15, "rev-vdW-DF2_prefactor_over_the_top_at_300_°C_per_s": "8.3e+12", "log10_rate_constant_per_s": {"rev-vdW-DF2": [9.3, 10.0, 10.5], "r²SCAN+rVV10": [9.0, 9.8, 10.3], "optB88-vdW": [8.8, 9.6, 10.2], "RPBE": [8.5, 9.4, 9.9], "range": [0.8, 0.6, 0.6], "range_without_RPBE": [0.5, 0.4, 0.3]}}}, "in_rev-vdW-DF2": {"apart": {"CH2CH2I*": "C to 3 Mo; H to 1 Mo (×2)", "H*": "H to 3 Mo"}, "along_the_path": {"before": {"eV_against_the_top_on_the_structures_mesh": -0.47, "parting_C1–H2_Å": 1.15, "bonded": "C to 3 Mo; H to 1 Mo (×2)"}, "top": {"eV_against_the_top_on_the_structures_mesh": 0.0, "parting_C1–H2_Å": 1.57, "bonded": "C to 3 Mo; H to 1 Mo (×2)"}, "after": {"eV_against_the_top_on_the_structures_mesh": -0.84, "parting_C1–H2_Å": 2.83, "bonded": "C to 3 Mo; H to 3 Mo; H to 1 Mo"}}, "at_the_top": {"bonds_to_the_slab_Å": {"C1–Mo(s)": [2.22, 2.3, 2.35], "H2–Mo(s)": [1.83], "H3–Mo(s)": [1.97]}, "own_bonds_Å": {"C1–H3": 1.17, "C1–C4": 1.49, "C4–H5": 1.1, "C4–H6": 1.09, "C4–I7": 2.24}, "bader_charge_e": -0.82, "bader_charges_e": {"C1": -0.55, "H2": -0.18, "H3": -0.05, "C4": -0.09, "H5": 0.06, "H6": 0.05, "I7": -0.06}, "work_function_eV": {"clean": 4.84, "with_it": 5.03}, "d_band_centre_of_the_bonded_atoms_when_clean_eV": -0.21, "largest_move_of_a_slab_atom_Å": 0.1, "wavenumbers_cm-1": "1034i 15 23 82 133 215 303 406 485 533 785 874 1017 1060 1094 1391 1451 1577 2226 2992 3070", "structure_Å": "C1 0.00 0.00 1.62; H2 1.57 -0.10 1.56; H3 -0.01 -1.14 1.87; C4 -0.28 0.60 2.96; H5 -1.25 0.28 3.36; H6 -0.17 1.68 2.99; I7 1.14 -0.13 4.53; Mo(s) -0.38 -1.66 0.00; Mo(s) -1.30 0.92 0.08; Mo(s) 1.41 0.89 0.03"}}, "notes": ["CH2ICH* has no energy, as it relaxed to CH2CH* + I*."], "run_times": ["a search for a fragment's poses with the learned potential PET-MAD (71 atoms): 497 s on 16 vCPUs (AMD EPYC).", "a search for a step's saddles with the learned potential PET-MAD (71 atoms): 1,311 s on 16 vCPUs (AMD EPYC).", "rev-vdW-DF2 search for a saddle and its ends in our DFT code, with the learned potential PET-MAD choosing the steps, 2 runs (71 atoms): 961 to 1,098 s each on 16 vCPUs (AMD EPYC).", "rev-vdW-DF2 relaxation of a slab in our DFT code (64 atoms): 29 s on 16 vCPUs (AMD EPYC).", "rev-vdW-DF2 single point on a slab in our DFT code, with a search for lower electronic states, 3 runs (64 to 71 atoms): 20 to 414 s each on 16 vCPUs (AMD EPYC).", "r²SCAN+rVV10 single point on a slab in our DFT code, with a search for lower electronic states, 2 runs (64 to 71 atoms): 166 to 209 s each on 16 vCPUs (AMD EPYC).", "optB88-vdW single point on a slab in our DFT code, with a search for lower electronic states, 2 runs (64 to 71 atoms): 41 to 66 s each on 16 vCPUs (AMD EPYC).", "RPBE single point on a slab in our DFT code, with a search for lower electronic states, 2 runs (64 to 71 atoms): 45 to 55 s each on 16 vCPUs (AMD EPYC).", "searches for saddles and their ends with a learned potential, and not DFT (71 atoms): 19 s on one shared H100.", "rev-vdW-DF2 force constants of an adsorbate by finite differences in our DFT code, 2 runs (71 atoms): 344 to 346 s each on 16 vCPUs (AMD EPYC)."]}